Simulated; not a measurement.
{"formula": "Th3Bi4", "space_group": "I-43d", "property": "band gap under pressure", "method": {"name": "r²SCAN+rVV10, from cells of slightly less and more volume with the shape and atoms relaxed, at 0 K", "program": "dft", "known_error": "In our tests of r²SCAN on nine mostly stiff crystals without moments, the gap's dE/d ln V was on average 1.0 eV from the measured one and its dE/dP 7 meV per GPa, though a soft crystal's error per GPa can be many times that."}, "notes": ["The remaining notes are on the crystal's structure and ground state.", "Without spin–orbit coupling, the gap in r²SCAN+rVV10 of a compound of Pb, Bi or Po can be far wider than the real one, as it is in PbTe and Bi₂Te₃.", "With spin–orbit coupling a gap in r²SCAN+rVV10 is usually too narrow, so it needn't be nearer the real one than the gap without."], "caution": "Some of these results are doubtful; see the notes after them.", "values": {"gap_slope_with_pressure_meV_per_GPa": -16.6, "gap_slope_with_log_volume_eV": 1.28, "least_direct_gap_slope_with_log_volume_eV": 0.22, "hydrostatic_bulk_modulus_GPa": 76.9}, "structure": {"cell": {"a": 9.616}, "sites": [["Th", "12a", 0.375, 0, 0.25], ["Bi", "16c", 0.0791, 0.0791, 0.0791]], "relaxed_in": "r²SCAN+rVV10", "starting_structure": "a calculated one from the Materials Project"}, "ground_state": {"method": "r²SCAN+rVV10", "program": "dft", "energy_above_hull_meV_per_atom": 0, "band_gap_eV": 0.29, "band_gap_with_spin_orbit_eV": 0.0, "magnetic_order": "none"}, "notes_on_the_results": {"notes": ["With 1% less and more volume (steps of 0.01 in ln V), and the shape and atoms relaxed, the pressure changes by +0.79 and −0.75 GPa, which is a bulk modulus of 76.9 GPa.", "The r²SCAN+rVV10 gap changes by −13 meV when squeezed and by +13 meV when stretched, so dE/d ln V is 1.28 eV and dE/dP is −16.6 meV per GPa.", "The least direct gap changes by −3 meV when squeezed and by +2 meV when stretched, so its dE/d ln V is 0.22 eV and its dE/dP is −2.9 meV per GPa.", "A slope of under 1 eV in the volume is within the method's error, so even its sign is unsure.", "Spin–orbit coupling closes the gap in r²SCAN+rVV10, so these values, which leave it out, may be far off."]}, "run_times": {"this_property": ["r²SCAN+rVV10 relaxation in a fixed cell, 3 runs (14 atoms, 5×5×5 k-mesh): from 14 s (2 steps) to 24 s (3 steps) on 16 vCPUs (AMD EPYC), summing to 60 s.", "r²SCAN+rVV10 single point with band energies, 6 runs (14 atoms, 4×4×4 k-mesh, bands at 33 k-points): 16 to 35 s each on 16 vCPUs (AMD EPYC), summing to 2.2 min.", "Together these used 51 vCPU-minutes."]}}